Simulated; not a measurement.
{"material": "amorphous Pb₅₀Te₅₀ oxide", "nominal_atomic_percent": {"O": 60.0, "Pb": 20.0, "Te": 20.0}, "how_its_cells_were_made": "The learned potential PET-MAD-S 1.6 cooled 6 melts of about 100 atoms (starting temperature 3300 to 3900 K) at 73 to 86 K/ps, with its pressure corrected to DFT's, to 45% of their starting temperature, and then to 300 K in a few ps. VASP, in r²SCAN+rVV10 without spin, then relaxed each glass's atoms and volume at 0 K. Springs kept the hot anions from pairing. So fast a quench leaves more disorder than a real glass has, and the composition may really crystallise or unmix.", "cells": 6, "density": {"method": "The volume that VASP's r²SCAN+rVV10 gave after the learned potential's quench.", "known_error": "It was 4% from the measured density (root mean square) in 45 oxide glasses and dense films.", "g_per_cm3": 7.0}, "thermal_conductivity": {"method": "Calculated by the harmonic theory of Allen and Feldman, in r²SCAN+rVV10 without spin, by our plane-wave PAW DFT code. That relaxed each cell's atoms again at its volume, to 0.003 eV/Å, and found its force constants by perturbation theory, at 500 eV and Γ. They were interpolated to 4×4×4 wavevectors, with the long-ranged forces of the Born charges. A mode's diffusivity sums its couplings to the others by the heat flux, and we gave that sum's delta function a Gaussian's standard deviation of 0.65 to 0.72 meV, which is four spacings of the lower half of the modes. The modes have Bose–Einstein statistics, and the structure is frozen at every temperature. Anharmonicity, the long free paths of sound waves, any electrons' heat and a film's interfaces are left out.", "known_error": "It usually reads low, and it failed its check on films. For about 55 bulk oxide glasses at room temperature, it gave a median 0.8 of the measured value, and 0.65 to 1.1 for eight in ten. About a quarter of those were measured as diffusivities, which we multiplied by our own heat capacities. For 19 oxide and nitride films the median was 0.8 too, but that range was 0.5 to 1.6, and it predicted the changes between one laboratory's films no better than assuming none. In–Zn and In–Ga–Zn oxides read 0.45 to 0.75, and no oxide of Hf or Zr could be checked. Other temperatures are nearly unchecked, and the cold values can be much lower still, as Si₃N₄'s was at 100 K.", "numerical_tests": "In tests on three to fourteen oxide cells each, other k-points, a higher cutoff or HSE06 moved the value at 300 K by under 2%. Twice the atoms moved Al₂O₃'s by 2%, and SiO₂'s by −1 ± 8%. VASP's force constants, with our own sum, agreed within 3% in two cells.", "cautions": ["Some of these results are doubtful; see the notes after them."], "at_300_k_w_per_m_k": 0.364, "its_standard_error_over_the_cells": 0.009, "by_cell_at_300_k_w_per_m_k": {"1": 0.359, "2": 0.345, "3": 0.394, "4": 0.337, "5": 0.376, "6": 0.371}, "thermal_diffusivity_at_300_k_mm2_per_s": 0.193, "by_temperature_w_per_m_k": {"100 K": 0.234, "150 K": 0.286, "200 K": 0.321, "250 K": 0.346, "300 K": 0.364, "400 K": 0.386, "500 K": 0.398, "600 K": 0.405}, "notes_on_the_results": {"cautions": ["In cells 3, 4 and 6, some interpolated modes away from Γ are imaginary, and are left out."]}}, "minimum_thermal_conductivity": {"method": "Cahill and Pohl's formula, for comparison, with the speeds of sound from Voigt's averages of VASP's r²SCAN+rVV10 elastic constants. For those a learned potential proposed how the ions follow a strain.", "known_error": "For about 75 oxides and nitrides, the value at 300 K was a median 1.0 times the measured one, and 0.7 to 1.6 for eight in ten. Such cells' Young's moduli average about a fifth under the measured ones, so the speeds are probably a tenth low.", "longitudinal_and_transverse_speeds_km_per_s": [2.52, 1.34], "at_300_k_w_per_m_k": 0.41, "at_high_temperature_w_per_m_k": 0.42}, "thermodynamics": {"method": "Our harmonic sums over the same r²SCAN+rVV10 modes of our DFT code, at constant volume.", "known_error": "They weren't checked against measurements. They leave out anharmonicity, expansion, the glass transition and the configurational entropy.", "heat_capacity_j_per_g_k": {"100 K": 0.158, "150 K": 0.201, "200 K": 0.231, "250 K": 0.253, "300 K": 0.269, "400 K": 0.289, "500 K": 0.301, "600 K": 0.308}, "vibrational_entropy_at_300_k_j_per_k_and_mole_of_atoms": 30.2, "zero_point_energy_mev_per_atom": 51.6}, "vibrations": {"method": "Our sums over the same harmonic r²SCAN+rVV10 modes and Allen–Feldman diffusivities of our DFT code, with the cells pooled. A participation ratio is 1 where all atoms share a mode's energy equally.", "known_error": "They weren't checked against measurements. In four cells of various glasses, VASP's wavenumbers agreed within about 5 cm⁻¹ (root mean square). So small a cell describes the lowest band poorly, and overstates a localised mode's participation ratio.", "columns": ["per cent of the modes", "their mean diffusivity in mm²/s", "per cent of the conductivity at 300 K", "their mean participation ratio at Γ", "per cent of the infrared intensity at Γ, by the Born charges of every cell"], "by_wavenumber_per_cm": {"0 to 50": [10.7, 0.323, 21.5, 0.25, 0.8], "50 to 100": [16.6, 0.199, 20.5, 0.28, 3.5], "100 to 150": [12.8, 0.165, 12.9, 0.34, 4.9], "150 to 200": [9.1, 0.164, 8.8, 0.31, 4.8], "200 to 250": [6.2, 0.162, 5.8, 0.24, 6.0], "250 to 300": [6.4, 0.167, 5.8, 0.21, 9.6], "300 to 350": [7.0, 0.195, 7.0, 0.25, 11.5], "350 to 400": [5.6, 0.211, 5.7, 0.21, 7.2], "400 to 450": [4.1, 0.18, 3.4, 0.16, 5.4], "450 to 500": [2.2, 0.109, 1.0, 0.09, 2.9], "500 to 550": [1.1, 0.044, 0.2, 0.04, 2.8], "550 to 600": [2.3, 0.102, 0.8, 0.06, 9.2], "600 to 650": [4.7, 0.161, 2.4, 0.14, 15.8], "650 to 700": [4.5, 0.213, 2.7, 0.18, 9.9], "700 to 750": [5.3, 0.112, 1.5, 0.12, 4.9], "750 to 800": [1.2, 0.048, 0.1, 0.06, 0.8], "800 to 850": [0.1, 0.006, 0.0, 0.01, 0.1]}}, "dielectric_response": {"method": "Perturbation theory in r²SCAN+rVV10 by our DFT code, on a shifted 2×2×2 mesh, with the ions' part from the harmonic modes at Γ. One soft mode can dominate that part in a cell, so these are medians over every cell.", "known_error": "These weren't themselves checked against measurements. In 356 oxide cells both constants were a median 2% above those of a method in VASP, whose static constant erred by about 25% against measured oxides. That one was 1.6 to 1.8 times too high for five of nine films with much La or Zr, and only 0.4 to 0.6 of the four highest measured constants, those of Nb₂O₅, SrTa₂O₆, LaLuO₃ and a bismuth borate.", "electronic_dielectric_constant": 4.69, "static_dielectric_constant": 22.7, "mean_born_charges_e": {"O": -2.26, "Pb": 3.14, "Te": 3.61}}, "run_times": ["r²SCAN+rVV10 relaxation, perturbation theory with a field and Allen–Feldman sums in our DFT code, 6 runs (100 atoms): 851 to 1,013 s each on 16 vCPUs (AMD EPYC)."]}